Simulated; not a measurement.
{"formula": "Na2Eu2Ti3O10", "space_group": "I4/mmm", "property": "magnetic moments under pressure", "method": {"name": "r²SCAN, from cells of slightly less and more volume with the shape and atoms relaxed, at 0 K", "program": "dft", "known_error": "In our tests of r²SCAN on three strongly magnetic metals, the net moment's fall with pressure was within 12% of the measured one in two of them, but three times too small in YFe₂, and in 29 crystals whose d ln m/d ln V was 1 or more, another meta-GGA found no magnetic order in half, and typically differed by a factor of two in the rest."}, "notes": ["The remaining notes are on the crystal's structure and ground state.", "r²SCAN can make the volume of a compound of divalent Eu 5% too small. It also binds trivalent Eu too weakly, by about 0.6 eV for each Eu atom beyond its usual error, in our test against measurement.", "r²SCAN can choose the wrong magnetic order in a metal."], "caution": "The crystal's structure or ground state is in some doubt; see the notes after the results.", "structure": {"cell": {"a": 3.82, "c": 28.251}, "sites": [["Na", "4e", 0, 0, 0.2885], ["Eu", "4e", 0, 0, 0.4248], ["Ti", "2a", 0, 0, 0], ["Ti", "4e", 0, 0, 0.1463], ["O", "4c", 0, 0.5, 0], ["O", "4e", 0, 0, 0.0674], ["O", "4e", 0, 0, 0.208], ["O", "8g", 0, 0.5, 0.1317]], "relaxed_in": "r²SCAN", "starting_structure": "a calculated one from the Materials Project"}, "values": {"log_moment_slope_with_log_volume": 0.18, "hydrostatic_bulk_modulus_GPa": 129}, "ground_state": {"method": "r²SCAN", "program": "dft", "energy_above_hull_meV_per_atom": 59, "magnetic_order": "ferromagnetic", "kind_of_order_is_decided_in_this_method": false}, "notes_on_the_results": {"notes": ["With 2% less and more volume (steps of 0.02 in ln V), and the shape and atoms relaxed, in the same magnetic order, the pressure changes by +2.70 and −2.46 GPa, which is a bulk modulus of 129 GPa. Each 1% of volume changes a by 0.25% and c by 0.49%.", "The integral of the spin density's size, which is 0.79 μB per atom, changes by −0.36% when squeezed and by +0.36% when stretched, so d ln m/d ln V is 0.18. The net moment doesn't change.", "The remaining notes are on the crystal's structure and ground state.", "Its Eu has a moment of about 6 μB, which marks it as trivalent, or nearly so. The real trivalent ion has no moment in its ground state, since its orbital moment, which is left out here, cancels its spin. r²SCAN also puts its one empty majority-spin 4f level at or just above the Fermi level, which closes any real gap or makes it far too narrow.", "The magnetic order is undecided, since the lowest states are too close to rank with confidence.", "r²SCAN puts europium's filled 4f states too high, which often closes a gap, and then makes its magnetic order unreliable. In that functional the crystal's electrons nearly fill whole bands, so the real one may well be a semiconductor."]}, "run_times": {"this_property": ["r²SCAN relaxation in a fixed cell, 5 runs (17 atoms, 484 k-points, spin-polarised): from 32 s (2 steps) to 60 s (6 steps) on 16 vCPUs (AMD EPYC), summing to 4.0 min."]}}